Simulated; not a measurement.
{"formula": "Cs4CeAc3S8", "space_group": "R-3m", "property": "orbital make-up of the electronic states", "method": {"name": "r²SCAN+rVV10, with Löwdin's projections of the states", "program": "our DFT code", "known_error": "In our tests on 61 crystals, our DFT code and VASP agreed within 0.05 eV on a centre and 1 point on a share nine times in ten, but another choice of orbitals often changes a share by 10 to 60% of itself, and typically moves a centre by 0.1 eV, or by 0.3 for an early metal's d and 0.7 for a metal's p."}, "notes": ["Our DFT code projects the states on free atoms' orbitals, made orthogonal by Löwdin's method, and our own script averages over energy, so counts and shares are approximate.", "A shell's centre is the mean energy of the middle 80% of its filled states, over all its element's atoms, and its marks are the means around their 10% and 90% points. Its count includes its share of the bonds, so a formally empty shell has one too.", "Energies are from the valence-band top, and states are counted down to −12 eV, or −17 for Cs 5p, Ce 5d, Ac 6d and S 3p. A shell may have gaps between its marks, so its centre is a mean and needn't be a level. Weight in a distant band can pull a mark far out, and the centre too.", "The shares of the highest filled and the lowest empty state are means over any states that are degenerate with them. Those within 0.3 eV can differ, since a flatter band nearby can outweigh that state.", "The rest of the states lies in shells that aren't named, such as most elements' outer s, or in no orbital, as between the atoms. Most metals' empty p shells aren't projected on, so their neighbours' counts and shares take in part of that weight.", "The empty d shell of Cs isn't projected on, so the other atoms' shares take in part of that weight.", "The d shells of Ce and Ac are wide enough to take in part of the neighbours' states, so their weight in the filled states can be too high.", "The f shell of Ac is empty in the free atom, so its count is mixed in from other states, and its weight in the filled states depends much on the projection.", "These states are calculated without spin–orbit coupling, which would split Ce 4f and Cs 5p.", "The remaining notes are on the crystal's structure and ground state.", "r²SCAN leaves the 4f electron of trivalent Ce at the Fermi level, which can make an insulator a metal. A partly filled 4f shell has several states in r²SCAN, and a calculation can end in one that is up to 0.1 eV per atom above the lowest.", "r²SCAN+rVV10 can choose the wrong magnetic order, or give one to a crystal that really has none."], "caution": "The crystal's structure or ground state is in some doubt; see the notes after the results.", "values": {"filled_shells": {"Cs 5p": {"electrons_per_atom": 5.9, "centre_eV": -9.37, "lower_mark_eV": -9.8, "upper_mark_eV": -9.1}, "Ce 5d": {"electrons_per_atom": 1.6, "centre_eV": null, "lower_mark_eV": null, "upper_mark_eV": -2.5}, "Ce 4f": {"electrons_per_atom": 1.2, "centre_eV": -0.25, "lower_mark_eV": -2.2, "upper_mark_eV": 0.0}, "Ac 6d": {"electrons_per_atom": 1.7, "centre_eV": null, "lower_mark_eV": null, "upper_mark_eV": -2.5}, "Ac 5f": {"electrons_per_atom": 0.4, "centre_eV": -2.64, "lower_mark_eV": -7.3, "upper_mark_eV": -2.0}, "S 3p": {"electrons_per_atom": 4.9, "centre_eV": -2.72, "lower_mark_eV": -3.6, "upper_mark_eV": -2.1}}, "shares_within_0.3_eV_of_the_valence_band_top_percent": {"Ce 4f": 99}, "shares_within_0.3_eV_of_the_conduction_band_bottom_percent": {"Ce 4f": 77, "Ac 6d": 10, "Ce 5d": 3, "S 3p": 3, "Ac 5f": 1, "the rest": 7}, "shares_of_the_highest_filled_state_percent": {"Ce 4f": 100}, "shares_of_the_lowest_empty_state_percent": {"Ac 6d": 41, "Ce 5d": 24, "S 3p": 6, "the rest": 30}, "other_spins_edge_below_the_valence_band_top_eV": 1.92, "other_spins_edge_above_the_conduction_band_bottom_eV": 0.04, "top_and_bottom_have_opposite_spins": false}, "structure": {"cell": {"a": 8.811, "c": 24.151}, "sites": [["Cs", "3a", 0, 0, 0], ["Cs", "9e", 0.5, 0, 0], ["Ce", "3b", 0, 0, 0.5], ["Ac", "9d", 0.5, 0, 0.5], ["S", "6c", 0, 0, 0.2321], ["S", "18h", 0.1621, 0.8379, 0.5639]], "relaxed_in": "r²SCAN+rVV10", "starting_structure": "a calculated one from the Alexandria database"}, "ground_state": {"method": "r²SCAN+rVV10", "program": "our DFT code", "energy_above_hull_meV_per_atom": 6, "magnetic_order": "ferromagnetic", "kind_of_order_is_decided_in_this_method": false}, "notes_on_the_results": {"notes": ["Part of Ce 5d lies far down, among the s bands, which pull its lower mark down to −12.3 eV, and can pull its centre too, which comes out at −4.06 eV, so neither is given as a value.", "Part of Ac 6d lies far down, among the s bands, which pull its lower mark down to −12.5 eV, and can pull its centre too, which comes out at −4.63 eV, so neither is given as a value.", "The highest energy at which Cs 5p holds most of the states is −9.09 eV, and the next band begins 5.00 eV above that.", "The remaining notes are on the crystal's structure and ground state.", "The magnetic order is undecided, since the lowest states are too close to rank with confidence. The spins lie 8.8 Å or more apart and hardly couple, so they would be paramagnetic at all but the lowest temperatures.", "Beside the open 4f shell of trivalent Ce, the gap in r²SCAN+rVV10 usually opens at the 4f levels, and one of this size was typically a third of HSE06's in our tests."]}, "run_times": {"this_property": ["Our DFT code, r²SCAN+rVV10 single point with density of states (16 atoms, 4×4×4 k-mesh, 8×8×8 k-mesh for the density of states, spin-polarised): 49 s on 16 vCPUs (AMD EPYC)."]}}